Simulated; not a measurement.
{"formula": "Na2ScGaBr6", "space_group": "R3", "property": "refractive index and optical absorption", "method": {"name": "r²SCAN+rVV10 by independent particles, moved to HSE06's gap, without excitons, local fields, phonons or spin–orbit coupling", "program": "dft", "known_error": "In our tests on 54 crystals with direct gaps over 1.2 eV, it missed the refractive index measured below the gap by 3% on average, while Abbe numbers were about a quarter too high, and absorption near the edge was often only half the measured."}, "notes": ["The onsets share the error of HSE06's gap. In our tests on 31 oxides and halides of Zn, Cd, Ga, In, Ge, Sn or Sb, HSE06's gap was nearly always narrower than the measured one, by 0.55 eV on average.", "Coordinates of k are in the reciprocal axes of the conventional cell.", "The remaining notes are on the crystal's structure and ground state.", "The gap of a halide in r²SCAN+rVV10 is typically 25 to 35% too narrow, by our tests."], "values": {"refractive_index_at_long_wavelengths": 1.94, "electronic_permittivity": 3.77, "refractive_index_at_589_nm": 2.03, "refractive_index_at_589_nm_by_polarisation": {"across c": 2.02, "along c": 2.03}, "birefringence_at_long_wavelengths": 0.002, "birefringence_at_589_nm": 0.007, "abbe_number": 14, "onset_of_direct_absorption_at_1_per_μm_eV": 3.5, "onset_above_band_gap_eV": 0.12, "onset_of_direct_absorption_at_10_per_μm_eV": 3.52, "direct_absorption_at_589_nm_per_μm": 0, "efficiency_of_an_ideal_solar_cell_0.5_μm_thick_by_direct_absorption_percent": 1.2}, "structure": {"cell": {"a": 7.207, "c": 19.712}, "sites": [["Na", "3a", 0, 0, 0], ["Na", "3a", 0, 0, 0.485], ["Sc", "3a", 0, 0, 0.6773], ["Ga", "3a", 0, 0, 0.1908], ["Br", "9b", 0.0106, 0.7113, 0.5936], ["Br", "9b", 0.0121, 0.3117, 0.7506]], "relaxed_in": "r²SCAN+rVV10", "starting_structure": "a calculated one from the Alexandria database"}, "ground_state": {"method": "r²SCAN+rVV10", "program": "dft", "energy_above_hull_meV_per_atom": 64, "magnetic_order": "none"}, "notes_on_the_results": {"notes": ["Every transition is moved up by 0.80 eV, which makes the least direct gap 3.50 eV, as in HSE06. The band gap in HSE06 is 3.38 eV, and without phonons nothing is absorbed between the two.", "The transition across r²SCAN+rVV10's least direct gap, at a point near k = (0.4, 0, 0.4), is weak: its Kane energy 2|p|²/m is 0.63 eV, as a mean over polarisations (0.33 across c and 1.2 along c). The first transition at that point whose mean Kane energy is 1 eV or more lies 1.20 eV higher. But absorption is strong just above that gap, so the transition across the least direct gap doesn't describe the edge.", "Up to 10 eV, the mean ε₂, smoothed by 0.1 eV, has peaks of 3.2 at 3.7 eV, 4.2 at 4.9 eV, 4.4 at 6.0 eV and 4.0 at 7.1 eV."]}, "run_times": {"this_property": ["HSE06 single point with band energies (10 atoms, 50 k-points, bands at 3 k-points): 32 s on 16 vCPUs (Intel Xeon).", "r²SCAN+rVV10 single point with independent-particle optics (10 atoms, 4×4×4 k-mesh, 100 bands, k·p interpolation between the k-points): 46 s on 4 vCPUs (Intel Xeon).", "r²SCAN+rVV10 single point with independent-particle optics (10 atoms, 4×4×4 k-mesh, 1 k-point for the optics, 28 empty bands): 51 s on 4 vCPUs (Intel Xeon).", "Together these used 15 vCPU-minutes."]}}